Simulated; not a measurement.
{"formula": "WRh3Pt", "space_group": "P-1", "property": "relaxed structure and formation energy", "method": {"name": "r²SCAN", "program": "dft", "known_error": "On alloys and other crystals with few anions or none in our tests, it missed measured formation enthalpies by 0.05 eV per atom and volumes by 1.5% on average. Its competing phases and elements may have used any of our builds. Put on one zero, their energies agreed within 0.13 meV per atom in nine of ten, but about one magnetic run in fifty ended in another state."}, "notes": ["A learned potential took the relaxation's first steps, and DFT finished it. No distortion of lower symmetry was looked for, except any that an order of spins or orbitals brings, so the crystal may be unstable against one.", "The values with spin–orbit coupling rest on a further run, with no atom moved. All the others leave it out.", "The hull is built from a list of measured and predicted phases of these elements, in the same method. Most of those were relaxed by a learned potential and then loosely by DFT, which in a few left the potential's cell as it was.", "In our tests the cohesive energies of 22 transition metals missed by 0.4 eV per atom on average, and a compound carries its elements' errors in proportion.", "The states at the Fermi level are averaged over about 0.1 eV.", "A label such as Rh1 counts that element's sites, in the structure's order.", "The formation energy is relative to bcc W, fcc Rh and fcc Pt.", "Our list of phases has no other structure of this formula, so none was compared."], "structure": {"cell": {"a": 4.729, "b": 5.445, "c": 6.124, "alpha": 102.81, "beta": 97.5, "gamma": 106.99}, "sites": [["W", "2i", 0.1089, 0.4452, 0.2078], ["Rh", "2i", 0.0912, 0.9397, 0.1945], ["Rh", "2i", 0.2979, 0.3544, 0.6022], ["Rh", "2i", 0.4807, 0.7372, 0.9937], ["Pt", "2i", 0.2946, 0.8488, 0.6029]], "relaxed_in": "r²SCAN", "before_relaxation": {"source": "a calculated one from the Alexandria database", "space_group": "P-1", "cell": {"a": 4.772, "b": 5.499, "c": 6.176, "alpha": 102.82, "beta": 97.54, "gamma": 106.99}, "sites": [["W", "2i", 0.1071, 0.4447, 0.2068], ["Rh", "2i", 0.0917, 0.9398, 0.1948], ["Rh", "2i", 0.2982, 0.354, 0.6021], ["Rh", "2i", 0.4821, 0.7377, 0.9944], ["Pt", "2i", 0.2942, 0.8478, 0.6022]]}}, "values": {"formation_energy_eV_per_atom": -0.183, "energy_above_hull_meV_per_atom": 78, "cohesive_energy_eV_per_atom": 6.18, "band_gap_eV": 0.0, "states_at_fermi_level_per_eV_per_atom": 0.97, "unenhanced_sommerfeld_coefficient_mJ_per_K2_per_mol_of_atoms": 2.28, "density_g_per_cm3": 15.88, "volume_Å3_per_atom": 14.38, "magnetic_order": "none", "formation_energy_with_spin_orbit_eV_per_atom": -0.178, "band_gap_with_spin_orbit_eV": 0.0, "states_at_fermi_level_with_spin_orbit_per_eV_per_atom": 0.95, "dimensions_of_bonding": 3, "is_polar": false, "nearest_neighbours_Å": {"Rh–Rh": 2.65, "W–Rh": 2.67, "W–Pt": 2.68}, "neighbours": {"W": "9 Rh at 2.67 to 2.74 Å, 2 Pt at 2.68 and 2.72 Å and 1 W at 2.87 Å [cuboctahedron]", "Rh1": "6 Rh at 2.69 to 2.82 Å, 3 W (1 at 2.70, 1 at 2.71 and 1 at 2.74 Å) and 3 Pt (1 at 2.72, 1 at 2.76 and 1 at 2.79 Å) [cuboctahedron]", "Rh2": "5 Rh at 2.65 to 2.80 Å, 3 W (1 at 2.67, 1 at 2.69 and 1 at 2.74 Å) and 4 Pt (2 at 2.70, 1 at 2.75 and 1 at 2.79 Å) [cuboctahedron]", "Rh3": "7 Rh at 2.65 to 2.82 Å, 3 W (2 at 2.69 and 1 at 2.74 Å) and 2 Pt at 2.70 and 2.79 Å [cuboctahedron]", "Pt": "2 W at 2.68 and 2.72 Å, 9 Rh at 2.70 to 2.79 Å and 1 Pt at 2.79 Å [cuboctahedron]"}, "lowest_mixture_of_other_formulas": [{"formula": "WRh3", "space_group": "P6_3/mmc", "share_of_atoms": 0.629, "formation_energy_eV_per_atom": -0.28, "structure_is_from": "the Materials Project"}, {"formula": "WRh2Pt6", "space_group": "P4_2/mnm", "share_of_atoms": 0.257, "formation_energy_eV_per_atom": -0.237, "structure_is_by_analogy": true}, {"formula": "WRh5Pt2", "space_group": "I4/mmm", "share_of_atoms": 0.114, "formation_energy_eV_per_atom": -0.213, "structure_is_by_analogy": true}], "energy_above_that_mixture_meV_per_atom": 78}, "notes_on_the_results": {"notes": ["No lower state came from starting with parallel or opposed spins."]}, "run_times": {"relaxation_and_ground_state": ["The learned potential PET-MAD, first guess at the structure, which DFT may not use (10 atoms): 11 s on 4 vCPUs (AMD EPYC).", "r²SCAN single point (10 atoms, 72 k-points, spin-polarised): 30 s on 4 vCPUs (Intel Xeon).", "r²SCAN single point, 19 runs (10 atoms): from 11 s (240 k-points, light settings) to 30 s (240 k-points, spin-polarised, light settings) on 16 vCPUs (Intel Xeon), summing to 6.2 min.", "r²SCAN relaxation (10 atoms, 270 k-points, 6 steps): 22 s on 16 vCPUs (Intel Xeon).", "r²SCAN single point with band energies (10 atoms, 336 k-points, bands at 799 k-points): 24 s on 16 vCPUs (Intel Xeon).", "r²SCAN single point with density of states (10 atoms, 140 k-points, 1,120-point k-mesh for the density of states): 13 s on 16 vCPUs (Intel Xeon).", "r²SCAN+SOC single point with density of states (10 atoms, 140 k-points, 1,120-point k-mesh for the density of states): 90 s on 16 vCPUs (Intel Xeon).", "Together these used 2.4 vCPU-hours."]}}